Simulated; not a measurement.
{"formula": "SrSiN2", "space_group": "C2/c", "property": "relaxed structure and formation energy", "method": {"name": "r²SCAN", "program": "dft", "known_error": "On compounds other than oxides and halides in our tests, it missed measured formation enthalpies by 0.06 eV per atom and volumes by 1.6% on average. Its competing phases and elements may have used any of our builds. Put on one zero, their energies agreed within 0.13 meV per atom in nine of ten, but about one magnetic run in fifty ended in another state."}, "notes": ["A learned potential took the relaxation's first steps, and DFT finished it. No distortion of lower symmetry was looked for, except any that an order of spins or orbitals brings, so the crystal may be unstable against one.", "The hull is built from a list of measured and predicted phases of these elements, in the same method. Most of those were relaxed by a learned potential and then loosely by DFT, which in a few left the potential's cell as it was.", "A label such as Sr1 counts that element's sites, in the structure's order.", "The formation energy is relative to fcc Sr (ferromagnetic in r²SCAN, unlike the real metal; the moments lower that metal by about 8 meV per Sr atom), diamond Si and N₂ molecules.", "The gap in r²SCAN is typically 20 to 30% too narrow, by our tests."], "caution": "Some of these results are doubtful; see the notes after them.", "values": {"formation_energy_eV_per_atom": -1.35, "energy_above_hull_meV_per_atom": 41, "cohesive_energy_eV_per_atom": 5.36, "band_gap_eV": 2.83, "gap_is_direct": true, "least_direct_gap_eV": 2.83, "density_g_per_cm3": 4.63, "volume_Å3_per_atom": 12.9, "magnetic_order": "none", "dimensions_of_bonding": 3, "is_polar": false, "nearest_neighbours_Å": {"Si–N": 1.75, "Sr–N": 2.57}, "neighbours": {"Sr1 and Sr2": "8 N at 2.57 to 3.01 Å and 2 Sr at 2.98 to 2.99 Å", "Si1 and Si2": "4 N at 1.75 to 1.79 Å [SiN₄ tetrahedron]", "N1, N2, N4 and N5": "2 Si at 1.75 to 1.78 Å (112 to 117° apart) and 4 Sr at 2.62 to 3.01 Å", "N3": "2 Si at 1.78 and 1.79 Å (111° apart) and 4 Sr (1 at 2.57, 1 at 2.64 and 2 at 3.00 Å)"}, "shortest_distances_of_other_pairs_Å": {"Si–Si": 2.9, "Sr–Si": 3.09}, "lowest_mixture_of_other_formulas": [{"formula": "Sr2Si5N8", "space_group": "Pmn2_1", "share_of_atoms": 0.536, "formation_energy_eV_per_atom": -1.392, "structure_is_from": "the Materials Project"}, {"formula": "Sr5Si2N6", "space_group": "C2/c", "share_of_atoms": 0.464, "formation_energy_eV_per_atom": -1.197, "structure_is_from": "the Materials Project"}], "energy_above_that_mixture_meV_per_atom": -49}, "measured": ["Measured on SrSiN2 (P21/c): band gap 4.2 eV (powder, diffuse reflectance).", "Measured on SrSiN2 (P21/c): optical gap 4.2 eV (roughly, at an unstated temperature).", "Measured on SrSiN2 (P21/c): volume 13.71 Å³/atom (150 K, diffraction).", "Measured on SrSiN2 (P21/c): volume 13.81 Å³/atom (diffraction)."], "structure": {"cell": {"a": 8.441, "b": 8.441, "c": 11.774, "beta": 100.26}, "sites": [["Sr", "8f", 0.0335, 0.188, 0.3856], ["Sr", "8f", 0.2144, 0.4386, 0.104], ["Si", "8f", 0.1015, 0.1886, 0.6626], ["Si", "8f", 0.1448, 0.4349, 0.837], ["N", "4e", 0, 0.449, 0.25], ["N", "4e", 0, 0.9272, 0.25], ["N", "8f", 0.043, 0.3116, 0.9253], ["N", "8f", 0.2081, 0.0621, 0.5824], ["N", "8f", 0.2391, 0.3116, 0.7502]], "relaxed_in": "r²SCAN", "before_relaxation": {"source": "a calculated one from the Alexandria database", "space_group": "C2/c", "cell": {"a": 8.512, "b": 8.512, "c": 11.836, "beta": 100.3}, "sites": [["Sr", "8f", 0.0333, 0.1878, 0.3861], ["Sr", "8f", 0.214, 0.4388, 0.1036], ["Si", "8f", 0.1017, 0.1886, 0.6629], ["Si", "8f", 0.1447, 0.4351, 0.8367], ["N", "4e", 0, 0.4485, 0.25], ["N", "4e", 0, 0.9275, 0.25], ["N", "8f", 0.0429, 0.3117, 0.9254], ["N", "8f", 0.2081, 0.0621, 0.5824], ["N", "8f", 0.2397, 0.3115, 0.7503]]}}, "notes_on_the_results": {"notes": ["Through its 8 N, Sr1 shares faces with 3 Sr, edges with 6 Sr and 5 Si, and corners with 2 Sr and 6 Si. Through its 8 N, Sr2 shares faces with 2 Sr, edges with 6 Sr and 7 Si, and corners with 6 Sr and 2 Si. Through its 4 N, each Si shares edges with 6 Sr, and corners with 4 Sr and 4 Si (Si–N–Si 111 to 117°).", "The crystal lies 41 meV per atom above another structure of this formula, a measured one (COD 4343851) in space group P2_1/c. That structure has a formation energy of −1.391 eV per atom and 13.8 Å³ per atom, and is listed with 16 atoms in its primitive cell. On its own mesh of k-points, that structure's gap is 3.4 eV in r²SCAN.", "No moments survive from a start with parallel spins.", "The band gap is direct, at Γ."]}, "run_times": {"relaxation_and_ground_state": ["The learned potential PET-MAD, first guess at the structure, which DFT may not use (32 atoms): 15 s on 4 vCPUs (AMD EPYC).", "r²SCAN single point, 2 runs (32 atoms): 6 s (24 k-points, spin-polarised) and 18 s (120 k-points) on 16 vCPUs.", "r²SCAN relaxation (32 atoms, 24 k-points, 5 steps): 12 s on 16 vCPUs (Intel Xeon).", "r²SCAN single point with band energies (32 atoms, 24 k-points, bands at 51 k-points): 14 s on 16 vCPUs (AMD EPYC).", "r²SCAN single point with band energies (32 atoms, 24 k-points, bands at 5 k-points): 14 s on 4 vCPUs (AMD EPYC).", "Together these used 15 vCPU-minutes."]}}